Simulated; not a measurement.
{"formula": "In4Se5S", "space_group": "C2/m", "property": "relaxed structure and formation energy", "method": {"name": "r²SCAN+rVV10", "program": "dft", "known_error": "On compounds with a large volume per atom in our tests, it missed measured formation enthalpies by 0.06 eV per atom and volumes by 1.7% on average. Its competing phases and elements may have used one too. Put on one zero, their energies agreed within 0.13 meV per atom in nine of ten, but about one magnetic run in fifty ended in another state."}, "notes": ["A learned potential took the relaxation's first steps, and DFT finished it. No distortion of lower symmetry was looked for, except any that an order of spins or orbitals brings, so the crystal may be unstable against one.", "The hull is built from a list of measured and predicted phases of these elements, in the same method. Most of those were relaxed by a learned potential and then loosely by DFT, which in a few left the potential's cell as it was.", "A label such as In1 counts that element's sites, in the structure's order.", "The formation energy is relative to fcc In, trigonal Se and orthorhombic S₈.", "Our list of phases has no other structure of this formula, so none was compared."], "caution": "Some of these results are doubtful; see the notes after them.", "values": {"formation_energy_eV_per_atom": -0.625, "energy_above_hull_meV_per_atom": 65, "cohesive_energy_eV_per_atom": 3.34, "band_gap_eV": 0.0, "states_at_fermi_level_per_eV_per_atom": 0.008, "unenhanced_sommerfeld_coefficient_mJ_per_K2_per_mol_of_atoms": 0.02, "density_g_per_cm3": 5.86, "volume_Å3_per_atom": 25.12, "magnetic_order": "none", "dimensions_of_bonding": 3, "is_polar": false, "nearest_neighbours_Å": {"In–Se": 2.63, "In–S": 2.79}, "neighbours": {"In1": "5 Se (2 at 2.69, 2 at 2.75 and 1 at 2.83 Å) and 1 S at 2.79 Å [InSe₅S octahedron, angles 83 to 102°]", "In2": "4 Se (1 at 2.63, 1 at 2.69 and 2 at 2.74 Å) and 2 S at 2.83 Å [InSe₄S₂ octahedron, angles 85 to 93°]", "Se1": "4 In at 2.74 Å", "Se2": "3 In (1 at 2.63 and 2 at 2.69 Å)", "Se3": "4 In (1 at 2.69, 2 at 2.75 and 1 at 2.83 Å)", "S": "6 In (2 at 2.79 and 4 at 2.83 Å)"}, "shortest_distances_of_other_pairs_Å": {"In–In": 3.84}, "lowest_mixture_of_other_formulas": [{"formula": "In2Se3", "space_group": "I4_1/amd", "share_of_atoms": 0.833, "formation_energy_eV_per_atom": -0.674, "structure_is_by_analogy": true}, {"formula": "In2S3", "space_group": "I4_1/amd", "share_of_atoms": 0.167, "formation_energy_eV_per_atom": -0.772, "structure_is_from": "the Materials Project"}], "energy_above_that_mixture_meV_per_atom": 65}, "structure": {"cell": {"a": 16.922, "b": 3.912, "c": 7.914, "beta": 106.48}, "sites": [["In", "4i", 0.1716, 0, 0.6199], ["In", "4i", 0.4952, 0, 0.2397], ["Se", "2a", 0, 0, 0], ["Se", "4i", 0.3334, 0, 0.1505], ["Se", "4i", 0.3399, 0, 0.6305], ["S", "2c", 0, 0, 0.5]], "relaxed_in": "r²SCAN+rVV10", "before_relaxation": {"source": "a calculated one from the Alexandria database", "space_group": "C2/m", "cell": {"a": 17.182, "b": 3.969, "c": 8.103, "beta": 106.48}, "sites": [["In", "4i", 0.1687, 0, 0.617], ["In", "4i", 0.4961, 0, 0.2398], ["Se", "2a", 0, 0, 0], ["Se", "4i", 0.3348, 0, 0.1551], ["Se", "4i", 0.3395, 0, 0.6276], ["S", "2c", 0, 0, 0.5]]}}, "notes_on_the_results": {"notes": ["The states at the Fermi level are averaged over about 0.1 eV. The mesh of k-points doesn't resolve so few, so they and the Sommerfeld coefficient are only rough.", "Through its 5 Se and 1 S, In1 shares edges with 8 In, and corners with 2 In (In–Se/S–In 160 to 180°). Through its 4 Se and 2 S, In2 shares edges with 8 In, and corners with 5 In (In–Se/S–In 160 to 180°).", "No moments survive from a start with parallel spins.", "It has no gap, as the valence and conduction bands overlap, by at least 0.03 eV.", "Its bands, in r²SCAN+rVV10, touch or overlap only slightly, and that functional can close a real gap."]}, "run_times": {"relaxation_and_ground_state": ["The learned potential PET-MAD, first guess at the structure, which DFT may not use (10 atoms): 10 s on 4 vCPUs (AMD EPYC).", "r²SCAN+rVV10 single point, 2 runs (10 atoms): 12 s (135 k-points, light settings) and 13 s (36 k-points, spin-polarised) on 4 vCPUs (AMD EPYC).", "r²SCAN+rVV10 single point, 2 runs (10 atoms): 7 s (135 k-points, spin-polarised, light settings) and 14 s (405 k-points) on 16 vCPUs (AMD EPYC).", "r²SCAN+rVV10 relaxation (10 atoms, 160 k-points, 6 steps): 17 s on 16 vCPUs (AMD EPYC).", "r²SCAN+rVV10 single point with band energies, 3 runs (10 atoms, 200 k-points): from 6 s (bands at 15 k-points) to 14 s (bands at 282 k-points) on 16 vCPUs (AMD EPYC), summing to 29 s.", "Together these used 20 vCPU-minutes."]}}